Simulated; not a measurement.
{"material": "amorphous As₂₀Sb₂₀Te₆₀", "family": "chalcogenide glasses", "design": {"Ge": 0, "As": 20, "Sb": 20, "Si": 0, "Ga": 0, "chalcogens": {"Te": 100}}, "nominal_atomic_percent": {"As": 20, "Sb": 20, "Te": 60.0}, "method": "One small cell of this glass, which a learned potential quenched from the melt. r²SCAN-D3 in the DFT code relaxed the atoms without spin, in a cell whose volume the potential had set, and HSE06 was run on the result. A gap lies between a cell's highest filled and lowest empty levels at Γ. The gap without tail states leaves about four orbitals per hundred atoms out of each band. The formation energy is from the elements' crystals, with no correction. The quench is many orders of magnitude faster than any real melt's, and the glass has no hydrogen or pores, so a deposited film may be denser or lighter. This composition may crystallise or unmix when it is really melted. In tests r²SCAN-D3 lowered the potential's resting cells by 20 to 75 meV/atom, so the potential's structures are approximate. No glass with Sb and without Ge was compared with measurements. In such selenides this potential has given Sb four Se at 2.72 Å, where measured Ge–Ga–Sb–Se glasses have three at 2.58 Å, so this network may be its artefact.", "check_against_measurements": "None of these values has been checked against measurements.", "atoms_in_the_cell": {"As": 16, "Sb": 16, "Te": 48}, "shows_crystalline_order": false, "formation_energy_ev_per_atom": 0.053, "r2scan_gap_ev": 0.664, "r2scan_gap_without_tail_states_ev": 0.951, "hse06_gap_ev": 0.907, "hse06_gap_without_tail_states_ev": 1.224, "relaxation": {"converged": true, "steps": 38, "energy_change_ev": -2.662, "largest_force_left_ev_per_angstrom": 0.034}, "structure_from_the_learned_potential": {"cubic_cell_side_angstrom": 13.851, "positions_angstrom": {"As": [[11.703, 6.477, 5.363], [6.346, 9.86, 10.82], [7.409, 13.374, 10.87], [4.132, 0.538, 12.956], [3.251, 10.437, 4.37], [2.974, 8.24, 3.249], [6.219, 1.901, 12.824], [1.236, 7.469, 4.811], [2.484, 3.132, 5.389], [6.034, 11.832, 12.284], [3.111, 2.13, 0.729], [6.588, 6.624, 9.852], [7.846, 5.259, 11.529], [7.916, 8.772, 7.652], [1.699, 8.742, 1.072], [9.758, 6.669, 3.832]], "Sb": [[4.537, 8.02, 12.376], [10.746, 3.069, 12.154], [10.129, 0.149, 3.939], [5.649, 9.895, 5.616], [5.467, 2.598, 10.246], [7.078, 6.075, 7.195], [1.557, 11.167, 11.668], [8.306, 4.361, 4.062], [11.947, 13.371, 10.707], [0.97, 0.389, 8.097], [12.597, 12.543, 0.81], [12.987, 11.04, 4.605], [4.858, 6.251, 3.695], [8.665, 11.58, 9.294], [1.693, 0.662, 4.245], [12.619, 4.088, 4.421]], "Te": [[11.524, 10.197, 7.051], [3.147, 13.479, 6.469], [10.732, 10.737, 11.076], [3.724, 10.268, 0.185], [2.018, 4.505, 3.252], [8.032, 0.706, 2.035], [10.401, 5.432, 7.538], [6.703, 8.467, 3.41], [10.183, 0.062, 8.491], [0.299, 3.769, 6.779], [10.605, 11.267, 2.801], [10.325, 6.273, 11.658], [2.259, 8.447, 10.238], [4.416, 5.254, 10.346], [13.738, 7.021, 10.973], [9.327, 9.445, 5.544], [12.501, 2.778, 9.913], [7.757, 11.347, 0.365], [8.628, 3.203, 9.977], [5.095, 3.839, 0.37], [6.851, 7.026, 0.143], [1.034, 11.879, 2.414], [4.167, 0.572, 2.547], [1.569, 9.708, 6.274], [5.561, 2.572, 4.718], [13.24, 9.91, 13.071], [13.479, 3.022, 0.04], [12.618, 1.385, 2.213], [13.104, 5.676, 1.233], [9.057, 3.293, 1.54], [10.126, 0.342, 12.838], [6.611, 2.997, 7.261], [6.422, 12.237, 4.14], [0.815, 4.392, 10.794], [4.461, 10.697, 9.152], [5.682, 13.306, 8.83], [8.691, 8.99, 13.032], [8.206, 13.231, 5.985], [0.614, 13.822, 12.77], [2.611, 6.455, 0.156], [10.2, 2.833, 5.589], [13.069, 8.313, 3.279], [4.389, 6.717, 6.438], [10.104, 7.83, 9.101], [12.973, 0.076, 5.857], [2.833, 1.487, 10.851], [0.208, 11.638, 9.072], [10.378, 6.236, 1.205]]}}, "structure_relaxed_by_dft": {"cubic_cell_side_angstrom": 13.851, "positions_angstrom": {"As": [[12.017, 6.355, 5.411], [6.376, 10.061, 10.97], [7.663, 13.513, 10.755], [3.777, 0.476, 12.442], [3.461, 10.488, 4.7], [3.399, 8.385, 3.374], [5.909, 1.861, 12.167], [1.776, 7.123, 4.723], [2.618, 3.13, 5.294], [6.081, 12.16, 12.227], [2.843, 1.989, 0.334], [6.296, 6.658, 9.956], [7.657, 5.133, 11.352], [8.38, 8.502, 7.99], [1.708, 8.78, 1.222], [9.891, 6.516, 4.167]], "Sb": [[4.481, 7.877, 12.602], [10.385, 2.927, 11.965], [9.906, 13.75, 3.566], [5.85, 10.277, 5.985], [5.174, 2.651, 9.61], [7.246, 6.082, 7.508], [1.794, 10.947, 11.927], [8.714, 4.069, 4.217], [11.984, 12.843, 10.815], [0.619, 0.295, 7.985], [12.771, 12.439, 0.991], [13.244, 10.628, 4.839], [5.528, 6.828, 3.858], [8.438, 11.236, 9.514], [1.123, 0.476, 4.097], [13.078, 3.943, 4.664]], "Te": [[11.602, 10.179, 7.278], [2.818, 13.642, 6.377], [10.555, 10.375, 11.285], [3.86, 10.318, 0.111], [2.521, 4.948, 3.325], [8.185, 0.947, 1.304], [10.754, 5.214, 7.472], [6.841, 9.304, 3.536], [10.45, 0.144, 8.709], [0.904, 4.025, 7.072], [10.457, 11.136, 2.862], [10.034, 6.28, 11.503], [2.267, 8.588, 10.289], [4.1, 5.228, 10.119], [13.542, 6.977, 10.928], [9.31, 9.653, 5.73], [12.188, 2.315, 9.853], [7.577, 11.504, 0.462], [8.373, 3.256, 9.656], [5.003, 3.622, 13.844], [6.64, 7.075, 0.555], [1.229, 11.854, 2.59], [3.927, 0.562, 2.377], [1.638, 9.871, 6.503], [5.597, 2.712, 3.154], [13.487, 9.707, 13.405], [13.112, 2.974, 13.631], [12.189, 1.181, 2.34], [12.965, 5.232, 1.404], [9.152, 3.681, 1.431], [9.963, 0.208, 12.976], [5.178, 3.057, 6.044], [6.344, 12.897, 4.597], [0.381, 4.365, 11.075], [4.326, 10.642, 9.427], [6.015, 13.367, 8.606], [8.486, 9.021, 13.474], [8.0, 0.082, 6.547], [0.5, 0.024, 12.925], [2.417, 6.478, 0.112], [10.681, 2.654, 5.638], [13.637, 7.948, 3.19], [4.853, 7.281, 6.609], [10.784, 7.694, 8.98], [12.734, 13.462, 5.729], [2.511, 1.575, 10.387], [0.212, 11.584, 9.223], [10.512, 6.615, 1.575]]}}, "run_times": ["a learned potential's quench at 0.5 K/ps in LAMMPS, 4 melts to a run, 4 runs (400 atoms): 4,935 to 5,961 s each on 4 vCPUs (AMD EPYC).", "a learned potential's quench of 6 small cells in LAMMPS (80 atoms): 234 s on 4 vCPUs (AMD EPYC).", "r²SCAN-D3 relaxation, 6 runs (80 atoms): 276 to 518 s each on 16 vCPUs (AMD EPYC).", "r²SCAN-D3 single point, 6 runs (80 atoms): 13 to 16 s each on 16 vCPUs (AMD EPYC, Intel Xeon).", "HSE06 single point, 6 runs (80 atoms): 39 to 51 s each on 16 vCPUs (AMD EPYC)."]}